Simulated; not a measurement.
{"formula": "TlCoF3", "space_group": "Pm-3m", "property": "electric field gradients and quadrupole couplings", "method": {"name": "r²SCAN+U (U = 2.3 eV on Co)", "program": "dft", "known_error": "In our tests on 74 crystals, none a known magnet or with a U, 83 quadrupole couplings lay typically 10% from the measured ones, but small ones can be far off, and in four salts with nearly degenerate d orbitals Fe's Mössbauer splittings were mostly 1.6 to 3 times too large."}, "notes": ["The gradients are for atoms at rest. Vzz is the tensor's principal value of largest size. A coupling is the size of eQVzz/h, for the isotope's tabulated quadrupole moment Q (Stone, IAEA, INDC(NDS)-0833, 2021).", "Spin–orbit coupling is left out, which can move the gradients at and beside Tl. In our tests it moved some heavy elements' by next to nothing, and Bi's in Bi₂Se₃ by over half.", "We haven't compared a gradient at Tl with measurement, so the known error doesn't cover it.", "The gradients are those of the magnetic state, whose order, uneven filling of the orbitals or slight distortion can give a site a gradient or an asymmetry that the structure's symmetry forbids. Where it makes a site's atoms differ, the largest is given. An NQR line leaves out the hyperfine field of that order, which would split it.", "The remaining notes are on the crystal's structure and ground state.", "In our tests on five chlorides and bromides, the gap in r²SCAN with a U was up to 1.5 eV too narrow. We have tested no fluoride, whose gap may be several eV too narrow.", "r²SCAN+U can choose the wrong magnetic order, or give one to a crystal that really has none."], "caution": "The crystal's structure or ground state is in some doubt; see the notes after the results.", "values": {"sites": {"Tl": {"Vzz_1e21_V_per_m2": 0.112, "asymmetry": 0.0}, "Co": {"Vzz_1e21_V_per_m2": 9.09, "asymmetry": 0.0, "isotope": "59Co", "quadrupole_coupling_size_MHz": 92.3, "highest_NQR_line_MHz": 19.8}, "F": {"Vzz_1e21_V_per_m2": 8.81, "asymmetry": 0.16, "Vzz_axis": "along ⟨100⟩ (towards a neighbouring Co)"}}}, "structure": {"cell": {"a": 4.136}, "sites": [["Tl", "1a", 0, 0, 0], ["Co", "1b", 0.5, 0.5, 0.5], ["F", "3c", 0, 0.5, 0.5]], "relaxed_in": "r²SCAN+U (U = 2.3 eV on Co)", "starting_structure": "a calculated one from the Materials Cloud three-dimensional crystals database, as copied in the data set Massive Atomic Diversity"}, "ground_state": {"method": "r²SCAN+U", "program": "dft", "energy_above_hull_meV_per_atom": 0, "magnetic_order": "antiferromagnetic"}, "notes_on_the_results": {"notes": ["By Löwdin's projections, F's p orbital along the axis of Vzz holds 1.85 electrons, and the two across it 1.92 each on average. These counts move charge from anions to cations, so they compare only between sites with like neighbours, and to about 0.03 electron. In our tests an imbalance of under 0.2 electron followed the gradient poorly.", "The remaining notes are on the crystal's structure and ground state.", "The electrons with a U may settle in several states, and this is the lowest that a search found in this cell."]}, "run_times": {"this_property": ["r²SCAN+U single point with electric field gradients (10 atoms, 7×7×7 k-mesh, spin-polarised): 33 s on 4 vCPUs (AMD EPYC).", "r²SCAN+U single point (10 atoms, 7×7×7 k-mesh, spin-polarised): 35 s on 4 vCPUs (AMD EPYC).", "Together these used 4.5 vCPU-minutes."]}}